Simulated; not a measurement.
{"formula": "Ba4Np3S10", "space_group": "I4/mmm", "property": "band gap", "method": {"name": "HSE06, without phonons or spin–orbit coupling", "program": "dft", "known_error": "We have no test on such magnets, and in our tests on four magnetic dioxides of actinides HSE06 missed the measured gap by 0.3 eV on average."}, "notes": ["Whether the gap is direct is judged in the zone of the magnetic cell, which is twice as large as the crystal's primitive cell and folds its bands.", "Spin–orbit coupling, which is left out, splits a partly filled f shell, and may change this gap markedly.", "The remaining notes are on the crystal's structure and ground state.", "A partly filled 5f shell has several states in r²SCAN, and a calculation can end in one that is up to 0.1 eV per atom above the lowest, with another gap and another ranking of the magnetic orders.", "The ground state's moments on neptunium are the spins alone, without the orbital moments that spin–orbit coupling brings. The real moments on neptunium, and their order, may be quite different, or they may vanish.", "r²SCAN puts the filled 5f levels of neptunium too high and the empty ones too low, so the real gap may be much wider than r²SCAN's.", "r²SCAN+rVV10 can choose the wrong magnetic order, or give one to a crystal that really has none."], "caution": "The crystal's structure or ground state is in some doubt; see the notes after the results.", "values": {"band_gap_eV": 2.41, "gap_type": "direct", "least_direct_gap_eV": 2.41, "band_gap_with_spin_orbit_eV": null}, "structure": {"cell": {"a": 5.221, "c": 36.433}, "sites": [["Ba", "4e", 0, 0, 0.2994], ["Ba", "4e", 0, 0, 0.4306], ["Np", "2a", 0, 0, 0], ["Np", "4e", 0, 0, 0.1441], ["S", "4c", 0, 0.5, 0], ["S", "4e", 0, 0, 0.0716], ["S", "4e", 0, 0, 0.2159], ["S", "8g", 0, 0.5, 0.1408]], "relaxed_in": "r²SCAN+rVV10", "starting_structure": "a calculated one from the Alexandria database"}, "ground_state": {"method": "r²SCAN+rVV10", "program": "dft", "energy_above_hull_meV_per_atom": 68, "band_gap_eV": 1.22, "band_gap_with_spin_orbit_eV": 1.11, "magnetic_order": "antiferromagnetic"}, "notes_on_the_results": {"notes": ["The moments change markedly in HSE06: one on Np is 2.86 μB and has turned over, against 2.85 μB in r²SCAN+rVV10.", "HSE06 with spin–orbit coupling isn't set up here for magnets. The change that the coupling makes in r²SCAN+rVV10 would leave a gap of 2.30 eV, but what it does to this partly filled shell there needn't hold in HSE06.", "The remaining notes are on the crystal's structure and ground state.", "The ground state's band edges weren't searched for again with spin–orbit coupling, so its gap with that may be too wide."]}, "run_times": {"this_property": ["HSE06 single point with band energies, 2 runs (34 atoms, 9 k-points, bands at 7 k-points, spin-polarised): 13 to 21 min each on 32 vCPUs (Intel Xeon).", "PBEsol+U single point, 2 runs (34 atoms, 6 k-points, spin-polarised): 2.0 to 3.9 min each on 4 vCPUs (Intel Xeon).", "PBEsol+U search for the lowest filling of the orbitals (34 atoms, 6 k-points, spin-polarised, light settings): 16 min on 16 vCPUs (Intel Xeon).", "Together these used 23 vCPU-hours."]}}